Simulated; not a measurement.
{"formula": "Ga2O3", "crystal": "β-Ga2O3", "space_group": "C2/m", "property": "how much a point defect lowers the lattice thermal conductivity", "of": {"defect": "S on O's site", "site": "4i (0.1647, 0, 0.6094)", "charge": 2, "unpaired_electrons": 0, "guest's_distance_from_that_site_in_r²SCAN_Å": 0.68, "masses_amu": {"S": 32.1, "O": 16.0}, "1e20_per_cm3_as_percent_of_the_atoms": 0.11}, "series": ["Defects on O's site in β-Ga2O3, at a charge of +2, as scatterers of heat", "S on O's site in β-Ga2O3, at each charge, as a scatterer of heat", "S on O's site in different crystals, at a charge of +2, as a scatterer of heat"], "method": {"programs": "VASP 6.6.1 for the forces, phono3py 4.13 for three-phonon scattering and the Boltzmann equation, FourPhonon 1.3 for four-phonon scattering, and our own scripts for the sum over the three lowest branches, isotope scattering (by Tamura's formula), relaxations, force constants and T-matrix", "steps": ["The defect's spin and starting structure were taken from a separate search of ours in VASP, among several structures.", "It was relaxed in r²SCAN in supercells of 90 and 160 sites, and from r²SCAN's structure in HSE06 and in PBEsol in 90, each at that method's own lattice constants, in a uniform background charge. Its distances and stretching constants are given for the large supercell in r²SCAN, and for the small one in the other two.", "In each of those, force constants were calculated for the guest and its first neighbours, and for any far-moved or spin-bearing atoms and their neighbours, by moves of ±0.02 Å, with symmetry used for equivalent atoms. In r²SCAN's small supercell that was done for the nearest 21 atoms, out to about the second neighbours, and every method takes the outer ones' part from there. In r²SCAN's large supercell it was also done for 4 atoms at the ends of the bonds beyond those that the strain weakens most, and every method takes their part from there. HSE06 and PBEsol take the change from the small supercell to the large one from r²SCAN. Further out, to about 9 Å, the change in the force constants comes from the defect's strain and the pure crystal's third-order constants.", "Each phonon's rate of scattering is the T-matrix's, which holds to all orders for one defect in an endless crystal (after Mingo and others, 2010). It's averaged over the defect's orientations, multiplied by the concentration, and added to the phonon's other rates. A rate that is given for a frequency is a weighted mean over the phonons within about 12% of it, each scaled to it as the fourth power (or within about 20% and as the square, for the pure crystal's). So near a sharp resonance it can be far from the rate at that very frequency. Mass and bonds interfere, so their separate parts don't add up to the whole. A resonance here is a frequency at which one scattering channel's phase shift rises through an odd multiple of π/2, where that channel scatters as strongly as it can. It may be sharp or very broad, and is counted only if the shift goes on by at least 0.1π before it falls back. The shifts are found with the crystal's spectrum smoothed over about 0.2% of its highest frequency, so a resonance that needs a sharper feature of that spectrum, such as a flat band's edge, isn't counted. In 200 tests on coarser grids of frequencies and wavevectors, 96% gave the same result within 3%. In the others the lowest resonance moved by up to 60%, or was found on only one grid.", "The pure crystal was relaxed in each method, at 0 K and with no thermal expansion. HSE06's was relaxed in r²SCAN with the hybrid's change in the forces and stress added, as found in a supercell of 90 atoms.", "Its harmonic force constants come from moving each atom by ±0.02 Å, in r²SCAN in a supercell of 160 atoms. HSE06's and PBEsol's are those, plus the method's own difference from r²SCAN in 90 atoms. Each supercell has one k-point, away from Γ, and a cutoff of 420 eV. The dipoles' long-range part has VASP's Born charges in PBEsol, and the electronic permittivity in r²SCAN from our DFT code. It's multiplied by 1.05 in HSE06 and 0.91 in PBEsol, as fitted to their distant force constants.", "Its third- and fourth-order constants were fitted to the forces in small, randomly shaken supercells, in r²SCAN and in PBEsol. HSE06 has no fit of its own. It takes r²SCAN's, with the third order multiplied by 0.99, the ratio of the two methods' cubic forces in one shaken supercell.", "The conductivity is the lattice's alone, with three-phonon, four-phonon and natural isotope scattering, and is a mean over directions unless one is named. Relaxation times were summed over a mesh of 2,990 wavevectors, except in the three lowest branches, which our own script summed over 6,000 distinct ones that crowd towards Γ. There the three- and four-phonon rates are interpolated, with the three-phonon ones near Γ calculated on meshes two and four times as fine. For longer waves than were calculated, both are taken to fall as the square of the frequency. What the full solution of the Boltzmann equation adds to the relaxation times' result was taken from a mesh of 126 wavevectors, and the tunnelling between branches was added."], "known_error": "This method missed our pass mark against measurements at 300 K. For 11 impurities that give few free carriers, r²SCAN's added thermal resistivity is typically off by a factor of 1.6, either way, where the mark was 1.5. The worst three are off by 2.5 to 3, and the conductivity itself typically by 22%. Of 21 pairs of their samples that differ clearly, 15 are in the right order. A twelfth impurity gave no result. No oxide is in that check. It's much worse for dopants that give free carriers. For five in Si, 3C-SiC and GaN, the measured added resistivity is typically four times r²SCAN's, and can be far more, probably because the carriers' own scattering is left out. So these values aren't those of a crystal with that many free carriers. The change in the force constants is cut off beyond the nearest atoms, in every method alike. Against r²SCAN's own forces for a frozen sound wave, on ten dopants, that put the bonds' part of the scattering off by about 10% in the middle of the acoustic band, and by a typical factor of 1.5 (2.7 at worst) at the lowest frequencies tested, either way. Against published calculations of 12 defects, r²SCAN's added resistivity is within 40% for nine. For three shallow dopants it's about two to four times smaller than theirs, which we haven't explained."}, "results": {"r²SCAN": {"mean_conductivity_at_300_K_without_free_carriers_W_per_m_K": {"pure": 19.0, "1e17 per cm³": 19.0, "1e18 per cm³": 19.0, "1e19 per cm³": 18.4, "1e20 per cm³": 15.1, "1e21 per cm³": 8.37}, "defects_per_cm3_that_lower_it_by": {"a tenth": 3.8e+19, "half": 6.6e+20}, "with_1e20_defects_per_cm3": {"fall_at_300_K_percent": 21, "added_thermal_resistivity_at_300_K_m_K_per_kW": 14, "conductivity_at_300_K_with_part_of_the_scattering_W_per_m_K": {"the change of mass alone": 18.8, "the change of the bonds alone": 15.2}, "other_conductivities_W_per_m_K": {"along a, at 300 K": {"pure": 14.1, "with_defects": 11.9}, "along b, at 300 K": {"pure": 24.5, "with_defects": 18.3}, "across a and b, at 300 K": {"pure": 18.6, "with_defects": 15.2}, "at 200 K": {"pure": 32.5, "with_defects": 22.8}, "at 400 K": {"pure": 13.6, "with_defects": 11.5}, "at 600 K": {"pure": 8.71, "with_defects": 7.82}, "with boundaries that limit free paths to 20 nm, at 300 K": {"pure": 6.17, "with_defects": 5.06}, "with boundaries that limit free paths to 100 nm, at 300 K": {"pure": 10.2, "with_defects": 7.83}, "with boundaries that limit free paths to 1000 nm, at 300 K": {"pure": 15.0, "with_defects": 11.4}}, "below_which_half_of_the_heat_is_carried_by_relaxation_times_at_300_K": {"frequency_THz": {"pure": 2.3}, "free_path_nm": {"pure": 79}}, "mean_scattering_rates_of_phonons_at_300_K_per_ns": {"1 THz": {"by_the_defects": 0.72, "by_their_mass_alone": 0.0041, "by_their_bonds_alone": 0.71, "in_the_pure_crystal": 16}, "1.5 THz": {"by_the_defects": 4.1, "by_their_mass_alone": 0.021, "by_their_bonds_alone": 3.9, "in_the_pure_crystal": 36}, "2 THz": {"by_the_defects": 17, "by_their_mass_alone": 0.075, "by_their_bonds_alone": 15, "in_the_pure_crystal": 63}, "3 THz": {"by_the_defects": 88, "by_their_mass_alone": 0.32, "by_their_bonds_alone": 93, "in_the_pure_crystal": 130}, "4 THz": {"by_the_defects": 110, "by_their_mass_alone": 3.1, "by_their_bonds_alone": 110, "in_the_pure_crystal": 210}, "6 THz": {"by_the_defects": 130, "by_their_mass_alone": 12, "by_their_bonds_alone": 130, "in_the_pure_crystal": 320}}}, "lowest_resonance": {"frequency_THz": 2.7}, "the_guest's_neighbours": [{"to": "1 O", "distance_Å": 1.68, "stretching_constant_eV_per_Å2": 17.8}, {"to": "1 Ga", "distance_Å": 2.25, "stretching_constant_eV_per_Å2": 9.3}, {"to": "1 Ga", "distance_Å": 2.36, "stretching_constant_eV_per_Å2": 5.9}, {"to": "1 Ga", "distance_Å": 2.69, "stretching_constant_eV_per_Å2": 1.5}], "O's_neighbours_in_the_pure_crystal": [{"to": "1 Ga", "distance_Å": 1.84, "stretching_constant_eV_per_Å2": 13.4}, {"to": "2 Ga", "distance_Å": 1.95, "stretching_constant_eV_per_Å2": 6.1}], "principal_stiffnesses_against_moving_that_atom_alone_eV_per_Å2": {"S": [10.3, 19.8, 24.5], "O in the pure crystal": [6.2, 15.0, 27.0]}}, "HSE06": {"mean_conductivity_at_300_K_without_free_carriers_W_per_m_K": {"pure": 16.4, "1e17 per cm³": 16.4, "1e18 per cm³": 16.4, "1e19 per cm³": 16.0, "1e20 per cm³": 13.4, "1e21 per cm³": 7.69}, "defects_per_cm3_that_lower_it_by": {"a tenth": 4.4e+19, "half": 8e+20}, "with_1e20_defects_per_cm3": {"fall_at_300_K_percent": 18, "added_thermal_resistivity_at_300_K_m_K_per_kW": 14, "conductivity_at_300_K_with_part_of_the_scattering_W_per_m_K": {"the change of mass alone": 16.3, "the change of the bonds alone": 13.5}, "other_conductivities_W_per_m_K": {"along a, at 300 K": {"pure": 12.1, "with_defects": 10.4}, "along b, at 300 K": {"pure": 20.9, "with_defects": 16.1}, "across a and b, at 300 K": {"pure": 16.3, "with_defects": 13.7}, "at 200 K": {"pure": 27.7, "with_defects": 20.2}, "at 400 K": {"pure": 11.8, "with_defects": 10.2}, "at 600 K": {"pure": 7.61, "with_defects": 6.95}, "with boundaries that limit free paths to 20 nm, at 300 K": {"pure": 5.65, "with_defects": 4.72}, "with boundaries that limit free paths to 100 nm, at 300 K": {"pure": 9.04, "with_defects": 7.16}, "with boundaries that limit free paths to 1000 nm, at 300 K": {"pure": 13.1, "with_defects": 10.3}}, "below_which_half_of_the_heat_is_carried_by_relaxation_times_at_300_K": {"frequency_THz": {"pure": 2.2}, "free_path_nm": {"pure": 74}}, "mean_scattering_rates_of_phonons_at_300_K_per_ns": {"1 THz": {"by_the_defects": 0.77, "by_their_mass_alone": 0.004, "by_their_bonds_alone": 0.75, "in_the_pure_crystal": 21}, "1.5 THz": {"by_the_defects": 4.4, "by_their_mass_alone": 0.021, "by_their_bonds_alone": 4.2, "in_the_pure_crystal": 47}, "2 THz": {"by_the_defects": 19, "by_their_mass_alone": 0.076, "by_their_bonds_alone": 17, "in_the_pure_crystal": 82}, "3 THz": {"by_the_defects": 98, "by_their_mass_alone": 0.31, "by_their_bonds_alone": 98, "in_the_pure_crystal": 160}, "4 THz": {"by_the_defects": 120, "by_their_mass_alone": 2.4, "by_their_bonds_alone": 120, "in_the_pure_crystal": 280}, "6 THz": {"by_the_defects": 130, "by_their_mass_alone": 13, "by_their_bonds_alone": 130, "in_the_pure_crystal": 380}}}, "lowest_resonance": {"frequency_THz": 2.8}, "the_guest's_neighbours": [{"to": "1 O", "distance_Å": 1.66, "stretching_constant_eV_per_Å2": 21.1}, {"to": "1 Ga", "distance_Å": 2.25, "stretching_constant_eV_per_Å2": 9.4}, {"to": "1 Ga", "distance_Å": 2.35, "stretching_constant_eV_per_Å2": 5.9}, {"to": "1 Ga", "distance_Å": 2.68, "stretching_constant_eV_per_Å2": 1.8}], "O's_neighbours_in_the_pure_crystal": [{"to": "1 Ga", "distance_Å": 1.83, "stretching_constant_eV_per_Å2": 12.9}, {"to": "2 Ga", "distance_Å": 1.94, "stretching_constant_eV_per_Å2": 5.8}], "principal_stiffnesses_against_moving_that_atom_alone_eV_per_Å2": {"S": [10.4, 20.2, 27.8], "O in the pure crystal": [6.4, 15.1, 26.9]}}, "PBEsol": {"mean_conductivity_at_300_K_without_free_carriers_W_per_m_K": {"pure": 17.2, "1e17 per cm³": 17.2, "1e18 per cm³": 17.2, "1e19 per cm³": 16.7, "1e20 per cm³": 13.8, "1e21 per cm³": 7.63}, "defects_per_cm3_that_lower_it_by": {"a tenth": 3.9e+19, "half": 6.8e+20}, "with_1e20_defects_per_cm3": {"fall_at_300_K_percent": 20, "added_thermal_resistivity_at_300_K_m_K_per_kW": 15, "conductivity_at_300_K_with_part_of_the_scattering_W_per_m_K": {"the change of mass alone": 17.0, "the change of the bonds alone": 13.9}, "other_conductivities_W_per_m_K": {"along a, at 300 K": {"pure": 12.5, "with_defects": 10.6}, "along b, at 300 K": {"pure": 22.4, "with_defects": 16.9}, "across a and b, at 300 K": {"pure": 16.8, "with_defects": 13.8}, "at 200 K": {"pure": 29.1, "with_defects": 20.6}, "at 400 K": {"pure": 12.3, "with_defects": 10.5}, "at 600 K": {"pure": 7.93, "with_defects": 7.15}, "with boundaries that limit free paths to 20 nm, at 300 K": {"pure": 5.83, "with_defects": 4.82}, "with boundaries that limit free paths to 100 nm, at 300 K": {"pure": 9.48, "with_defects": 7.38}, "with boundaries that limit free paths to 1000 nm, at 300 K": {"pure": 13.8, "with_defects": 10.6}}, "below_which_half_of_the_heat_is_carried_by_relaxation_times_at_300_K": {"frequency_THz": {"pure": 2.2}, "free_path_nm": {"pure": 72}}, "mean_scattering_rates_of_phonons_at_300_K_per_ns": {"1 THz": {"by_the_defects": 0.87, "by_their_mass_alone": 0.0047, "by_their_bonds_alone": 0.85, "in_the_pure_crystal": 18}, "1.5 THz": {"by_the_defects": 5.0, "by_their_mass_alone": 0.024, "by_their_bonds_alone": 4.7, "in_the_pure_crystal": 40}, "2 THz": {"by_the_defects": 21, "by_their_mass_alone": 0.09, "by_their_bonds_alone": 18, "in_the_pure_crystal": 70}, "3 THz": {"by_the_defects": 88, "by_their_mass_alone": 0.37, "by_their_bonds_alone": 91, "in_the_pure_crystal": 140}, "4 THz": {"by_the_defects": 110, "by_their_mass_alone": 4.2, "by_their_bonds_alone": 100, "in_the_pure_crystal": 230}, "6 THz": {"by_the_defects": 140, "by_their_mass_alone": 14, "by_their_bonds_alone": 140, "in_the_pure_crystal": 350}}}, "lowest_resonance": {"frequency_THz": 2.6}, "the_guest's_neighbours": [{"to": "1 O", "distance_Å": 1.68, "stretching_constant_eV_per_Å2": 17.5}, {"to": "1 Ga", "distance_Å": 2.25, "stretching_constant_eV_per_Å2": 8.8}, {"to": "1 Ga", "distance_Å": 2.35, "stretching_constant_eV_per_Å2": 5.8}, {"to": "1 Ga", "distance_Å": 2.66, "stretching_constant_eV_per_Å2": 1.7}], "O's_neighbours_in_the_pure_crystal": [{"to": "1 Ga", "distance_Å": 1.84, "stretching_constant_eV_per_Å2": 12.4}, {"to": "2 Ga", "distance_Å": 1.95, "stretching_constant_eV_per_Å2": 5.7}], "principal_stiffnesses_against_moving_that_atom_alone_eV_per_Å2": {"S": [9.6, 18.3, 23.6], "O in the pure crystal": [5.6, 13.9, 25.0]}}}, "agreement": "At 300 K, 1e20 of these defects per cm³ lower the mean conductivity by 21% in r²SCAN, 18% in HSE06 and 20% in PBEsol. So the methods agree closely on the added resistivity, whose largest value is 1.07 times the smallest. Beside that of the O that it replaces, the guest's mean stiffness is 13% higher in r²SCAN, 21% higher in HSE06 and 16% higher in PBEsol. In every method the change of the bonds alone scatters more than that of mass. The lowest resonance is at 2.7 THz in r²SCAN, 2.8 THz in HSE06 and 2.6 THz in PBEsol.", "structure": {"host": {"cell_in_Å": {"r²SCAN": {"a": 12.276, "b": 3.047, "c": 5.822, "β": 103.8}, "HSE06": {"a": 12.285, "b": 3.042, "c": 5.807, "β": 103.736}, "PBEsol": {"a": 12.273, "b": 3.049, "c": 5.811, "β": 103.733}}, "sites_in_r²SCAN": [["Ga", "4i", 0.0907, 0.0, 0.295], ["Ga", "4i", 0.3412, 0.0, 0.1853], ["O", "4i", 0.1647, 0.0, 0.6094], ["O", "4i", 0.1733, 0.0, 0.0629], ["O", "4i", 0.4963, 0.0, 0.7561]], "starting_structure": "a measured one from the Crystallography Open Database"}, "the_guest's_place_in_r²SCAN_as_fractions_of_the_cell": [0.202, 0.922, 0.551], "nearby_atoms_in_r²SCAN_in_Å_from_the_guest_with_x_along_a_and_y_in_the_plane_of_a_and_b": [["S", 0.0, 0.0, 0.0], ["O", 1.4, -0.8, -0.51], ["Ga", -1.19, 0.19, -1.9], ["Ga", -0.95, -1.45, 1.6], ["Ga", -0.91, 1.9, 1.68], ["O", 1.92, 1.83, -0.93], ["O", 0.99, -1.32, 2.3], ["Ga", 2.4, -1.23, 1.11], ["O", 0.36, 0.26, -2.9], ["O", -0.55, -2.89, 0.35], ["O", 1.0, 1.79, 2.21], ["O", -1.07, 0.24, 2.83], ["Ga", 2.33, 1.82, 0.87], ["O", -2.08, -1.38, -1.82], ["Ga", 2.24, 0.37, -2.15], ["O", -2.05, 1.77, -1.76], ["O", -2.8, -1.31, 1.11], ["O", -0.54, 3.26, 0.36], ["Ga", -1.02, -2.85, -1.43]]}, "notes": {"on all the methods": ["These values are for this defect alone, spread at random, with no clusters or precipitates. The higher concentrations may be far more than the crystal can dissolve.", "A charged defect comes with free carriers or with other defects that balance its charge, and their own scattering is left out, as is any heat that carriers conduct. For a shallow dopant, the free carriers can scatter more than the dopant does.", "The charge's pull on the ions is included only within the supercell. In 16 tests in r²SCAN, carrying it on to 11 Å by Coulomb's law typically raised the added resistivity by about 10% (from −4 to +21%), so it's probably a little low here, unless other charges screen that pull. The rates at the lowest frequencies typically rose by half, and at most nearly threefold, while some others fell. In 56 more tests it moved the lowest resonance by over 10% in about a tenth, and at most by a factor of two.", "In r²SCAN the guest has moved 0.7 Å off the site of the O that it replaces, so it isn't a plain substitution.", "Spin–orbit coupling is left out.", "In r²SCAN, the added resistivity at 1e20 per cm³ changes by 3.5% without the finest mesh of wavevectors, by relaxation times, and by 0.22% if the second neighbours' own force constants come from the strain alone.", "One of the pure crystal's shear moduli can be found from its long waves in two ways, which elasticity requires to agree. As speeds of sound, they differ by 8% in r²SCAN, probably from errors in the supercell's most distant force constants. ", "The pure crystal's own force constants and scattering rates were calculated once beforehand, in 1,291 core-hours, which the runs below leave out.", "VASP prints its BRMIX warning once in a charged cell's first, rough run, since that starts from neutral atoms' density. That one is harmless."]}, "run_times": ["r²SCAN relaxation in VASP, 2 runs (90 atoms): 759 to 1,527 s each on 16 vCPUs (AMD EPYC, Intel Xeon).", "r²SCAN force constants in VASP, 11 runs (90 atoms): 818 to 2,717 s each on 16 vCPUs (AMD EPYC, Intel Xeon).", "the change in the force constants, and the supercell's stability, 5 runs: 2 s each on 4 vCPUs (AMD EPYC).", "r²SCAN relaxation in VASP, 2 runs (160 atoms): 928 to 1,516 s each on 32 vCPUs (AMD EPYC).", "r²SCAN force constants in VASP, 15 runs (160 atoms): 1,579 to 7,149 s each on 32 vCPUs (AMD EPYC, Intel Xeon).", "the T-matrix, and the Boltzmann equation in phono3py, 3 runs: 146 to 160 s each on 16 vCPUs (AMD EPYC, Intel Xeon).", "the scattering's phase shifts, for any resonances, 3 runs: 56 to 75 s each on 16 vCPUs (AMD EPYC, Intel Xeon).", "HSE06 relaxation in VASP, 2 runs (90 atoms): 905 to 1,612 s each on 32 vCPUs (AMD EPYC).", "HSE06 force constants in VASP, 11 runs (90 atoms): 2,263 to 4,173 s each on 32 vCPUs (AMD EPYC, Intel Xeon).", "PBEsol relaxation in VASP (90 atoms): 479 s on 16 vCPUs (AMD EPYC).", "PBEsol force constants in VASP, 2 runs (90 atoms): 2,477 to 2,786 s each on 16 vCPUs (AMD EPYC, Intel Xeon)."]}